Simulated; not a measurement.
{"formula": "Ag2InAlTe4", "space_group": "I-4", "property": "point defect", "of": {"defect": "Al on In's site"}, "method": {"name": "HSE06 supercell at one k-point, with the atoms held where r²SCAN+rVV10 left them after a search in PBEsol, and corrected for its size", "program": "VASP 6.6.1, with our DFT code for the band gap and the permittivities, and pydefect 0.10.1 for the correction", "known_error": "This sort of defect wasn't checked systematically, but donors' levels deeper than 0.1 eV were 0.3 eV from measured ones on average, and anion vacancies' 0.5 eV."}, "notes": ["Charges from +2 to −2 were calculated, in a supercell of 48 atoms whose images lie 11.9 Å apart. There, at one mean-value k-point, away from Γ, VASP relaxed 14 defect structures with PBEsol, and then, with r²SCAN+rVV10, the best at each charge that the defect held. A relaxation stops, often at its first step in the second functional, once it is predicted to gain under 4 meV more in the first or 8 meV in the second, and that gain is counted. One that runs out of steps may have up to 50 meV left. The size correction (after Kumagai and Oba) uses a static permittivity of 10.6 to 10.9 by axis.", "An electron that might trap itself beside it wasn't sought. Only the nearest neighbours are listed, so longer bonds may be left out.", "The remaining notes are on the crystal's structure and ground state.", "r²SCAN+rVV10 puts Cu's and Ag's filled d levels too high, so such a compound's gap is typically 0.6 to 1.1 eV too narrow, and can close.", "With spin–orbit coupling a gap in r²SCAN+rVV10 is usually too narrow, so it needn't be nearer the real one than the gap without."], "values": {"host_band_gap_eV": 1.52, "stable_charges": [0], "transition_levels": []}, "structure": {"cell": {"a": 6.407, "c": 12.401}, "sites": [["Ag", "2a", 0, 0, 0], ["Ag", "2c", 0, 0.5, 0.25], ["In", "2b", 0, 0, 0.5], ["Al", "2d", 0, 0.5, 0.75], ["Te", "8g", 0.2374, 0.2584, 0.8693]], "relaxed_in": "r²SCAN+rVV10", "starting_structure": "a calculated one, made by putting other elements into a structure from the Materials Project or the Crystallography Open Database and relaxing it with the learned potential PET-OMat"}, "ground_state": {"method": "r²SCAN+rVV10", "program": "our DFT code", "energy_above_hull_meV_per_atom": 0, "magnetic_order": "none"}, "notes_on_the_results": {"notes": ["VASP then ran HSE06 on one of the defect's structures and on the perfect cell, with the atoms held. Those are the states that were stable in r²SCAN or might become so, and the hybrid hasn't tested any other charge. The valence-band top is the perfect cell's highest level, moved by r²SCAN's step from its k-point to the true top, and the gap of 1.5 eV is HSE06's by our DFT code. These values leave out spin–orbit coupling, which narrows the ground state's gap by 0.18 eV.", "The defect is neutral at every Fermi level, with no level found in the gap. No positive state was found to be stable in the gap. No negative state was found to be stable in the gap.", "Counting from the valence-band top, the study from r²SCAN+rVV10's energies, in the same gap, has no level in the gap.", "At a charge of 0, it has 4 Te at 2.64 Å, where In had 4 Te at 2.80 Å."]}, "run_times": {"this_property": ["Our DFT code, r²SCAN single point, 2 runs (8 atoms): 15 s (36 k-points) and 30 s (144 k-points) on 4 vCPUs (Intel Xeon).", "Our DFT code, r²SCAN single point with band energies, 3 runs (8 atoms): from 8 s (36 k-points, bands at 3 k-points) to 37 s (36 k-points, bands at 49 k-points) on 4 vCPUs, summing to 64 s.", "Our DFT code, HSE06 single point with band energies (8 atoms, 75 k-points, bands at 3 k-points): 99 s on 16 vCPUs (AMD EPYC).", "Our DFT code, r²SCAN DFPT Γ-point phonons, permittivity and Born charges with their ground state (8 atoms, 5×5×5 k-mesh, 7×7×7 k-mesh for the density and further k-points of its own for the field's response): 2.3 min on 16 vCPUs (AMD EPYC).", "pydefect, finite-size charge corrections, 14 runs: 2 to 3 s each on 4 vCPUs (AMD EPYC), summing to 30 s.", "Its runs, timed or not, include those on the perfect crystal, and the semilocal search for the defect's structures."]}}